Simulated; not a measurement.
{"formula": "EuIn2As2", "space_group": "P6_3/mmc", "property": "sound speeds, the Debye temperature, and rough estimates of the thermal conductivity", "method": {"name": "Christoffel's equation for sound, starting from the crystal as relaxed in revPBE", "program": "dft", "run_in": "revPBE", "by_quantity": ["Debye temperature, longitudinal speed of sound, transverse speed of sound: revPBE, from the elastic constants"], "in_general": "The elastic constants, from strained cells in the ground state's own method, give the speeds and the Debye temperature. Cahill's model gives the conductivity of a glass, and Slack's formula a rough one for the crystal, with no scattering calculated and the anharmonicity guessed from Poisson's ratio. In our test on 51 measured crystals, with r²SCAN's elastic constants, Slack's was typically off by a factor of 2.6, either way. The ground state's own program gives the stresses. Our own scripts fit the elastic constants to them, and apply the published formulas."}, "caution": "Some of these results are doubtful; see the notes after them.", "values": {"longitudinal_sound_speed_of_a_polycrystal_in_km/s": 3.5, "shear_sound_speed_of_a_polycrystal_in_km/s": 2.05, "Debye_mean_of_the_sound_speeds_in_km/s": 2.27, "highest_sound_speed_in_any_direction_in_km/s": 3.56, "lowest_sound_speed_in_any_direction_in_km/s": 2.01, "acoustic_impedance_of_a_polycrystal_in_MRayl": 21.0, "Debye_temperature_from_the_elastic_constants_in_K": 219, "least_lattice_thermal_conductivity_at_300_K_by_Cahill's_model_in_W/(m_K)": 0.43, "lattice_thermal_conductivity_at_300_K_by_Slack's_formula_in_W/(m_K)": null}, "structure": {"cell": {"a": 4.32, "c": 18.177}, "sites": [["Eu", "2a", 0, 0, 0], ["In", "4f", "1/3", "2/3", 0.1711], ["As", "4f", "1/3", "2/3", 0.6044]], "relaxed_in": "revPBE", "starting_structure": "a measured one from the Crystallography Open Database"}, "notes_on_the_results": {"notes": ["Sound, from the elastic constants by the DFT code's revPBE: in a polycrystal 3.50 km/s lengthwise and 2.05 in shear, from a bulk modulus of 40.1 GPa, a shear modulus of 25.2 GPa and a density of 6.01 g/cm³. Its acoustic impedance is 21.0 MRayl.", "The three waves' speeds in km/s are 3.56, 2.12 and 2.02 along a; 3.39, 2.02 and 2.02 along c. Over all directions they range from 2.01 to 3.56.", "Debye temperature: 219 K, from a mean speed of 2.27 km/s, which is over the single crystal's directions and weights the slowest waves most.", "Cahill's model gives 0.43 W/(m K) at 300 K for the conductivity that its lattice would have as a glass, which is roughly the least that it could have.", "In revPBE it is a metal, whose electrons carry and scatter heat, so Slack's estimate is left out.", "A strain moves atoms by up to 0.07 Å, so a constant may depend on the strain's size."]}, "run_times": {"this_calculation": ["revPBE relaxation in a fixed cell for the elastic constants, 5 runs (10 atoms, 1,024 k-points, spin-polarised): from 49 s (3 steps) to 3.6 min (4 steps) on 16 vCPUs, summing to 14 min.", "revPBE single point for the elastic constants (10 atoms, 1,024 k-points, spin-polarised): 82 s on 16 vCPUs (Intel Xeon).", "Together these used 4.1 vCPU-hours."]}}